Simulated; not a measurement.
{"formula": "SrCuNb2O6F", "space_group": "I-4m2", "property": "electric field gradients and quadrupole couplings", "method": {"name": "r²SCAN", "program": "dft", "known_error": "In our tests on 74 crystals, 83 quadrupole couplings of various elements lay typically 10% from the measured ones, and within 25% four times in five, though small ones can be far off."}, "notes": ["The gradients are for atoms at rest. Vzz is the tensor's principal value of largest size. A coupling is the size of eQVzz/h, for the isotope's tabulated quadrupole moment Q (Stone, IAEA, INDC(NDS)-0833, 2021). A site's number counts its element's sites in the structure's order.", "The remaining notes are on the crystal's structure and ground state.", "r²SCAN binds monovalent Cu in oxides too weakly against divalent Cu and the metal, by about 0.1 eV for each Cu atom in our test against measurement. So it makes Cu₂O unstable against CuO and Cu, though the real one is stable.", "r²SCAN puts Cu's and Ag's filled d levels too high, so such a compound's gap is typically 0.8 to 1.5 eV too narrow, and can close."], "caution": "Some of these results are doubtful; see the notes after them.", "values": {"sites": {"Sr": {"Vzz_1e21_V_per_m2": -2.45, "asymmetry": 0.0, "isotope": "87Sr", "quadrupole_coupling_size_MHz": 18.1, "highest_NQR_line_MHz": 3.01}, "Cu": {"Vzz_1e21_V_per_m2": 5.65, "asymmetry": 0.0, "Vzz_axis": "along c", "isotope": "63Cu", "quadrupole_coupling_size_MHz": 30.1, "highest_NQR_line_MHz": 15.0}, "Nb": {"Vzz_1e21_V_per_m2": 5.64, "asymmetry": 0.89, "isotope": "93Nb", "quadrupole_coupling_size_MHz": 43.6, "highest_NQR_line_MHz": 6.79}, "O1": {"Vzz_1e21_V_per_m2": 5.09, "asymmetry": 0.01, "isotope": "17O", "quadrupole_coupling_size_MHz": 3.15, "highest_NQR_line_MHz": 0.944}, "O2": {"Vzz_1e21_V_per_m2": 4.14, "asymmetry": 0.06, "isotope": "17O", "quadrupole_coupling_size_MHz": 2.56, "highest_NQR_line_MHz": 0.767}, "O3": {"Vzz_1e21_V_per_m2": 3.44, "asymmetry": 0.12, "isotope": "17O", "quadrupole_coupling_size_MHz": 2.13, "highest_NQR_line_MHz": 0.638}, "F": {"Vzz_1e21_V_per_m2": 3.31, "asymmetry": 0.0}}}, "structure": {"cell": {"a": 3.817, "c": 19.97}, "sites": [["Sr", "2a", 0, 0, 0], ["Cu", "2c", 0, 0.5, 0.25], ["Nb", "4e", 0, 0, 0.3779], ["O", "4e", 0, 0, 0.2879], ["O", "4f", 0, 0.5, 0.0934], ["O", "4f", 0, 0.5, 0.5965], ["F", "2b", 0, 0, 0.5]], "relaxed_in": "r²SCAN", "starting_structure": "a calculated one from the Materials Project"}, "ground_state": {"method": "r²SCAN", "program": "dft", "energy_above_hull_meV_per_atom": 60, "magnetic_order": "none"}, "notes_on_the_results": {"notes": ["By Löwdin's projections, Cu's d orbitals hold 9.74 electrons, and dxy + dx²−y² − (dxz + dyz)/2 − dz² is −0.07, with z along the axis of Vzz. These counts move charge from anions to cations, so they compare only between sites with like neighbours, and to about 0.03 electron. A positive imbalance makes Vzz more positive, but uneven p orbitals, which aren't counted, often outweigh it.", "Where the asymmetry is near 1, Vzz's sign and axis say little."]}, "run_times": {"this_property": ["r²SCAN single point with electric field gradients (11 atoms, 256 k-points): 18 s on 4 vCPUs (AMD EPYC).", "r²SCAN single point (11 atoms, 256 k-points): 23 s on 4 vCPUs (AMD EPYC).", "Together these used 2.7 vCPU-minutes."]}}